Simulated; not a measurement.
{"formula": "SrPdO3", "space_group": "C222_1", "property": "surface energy and band edges", "of": {"face": "(1 1 1)", "terminations": ["O, with SrO at 0.52 Å beneath it as cut", "SrO2, with Pd at 0.96 Å beneath it as cut"]}, "method": {"name": "r²SCAN on a slab, with HSE06 for the band edges that are marked so", "program": "dft", "known_error": "In our tests on ten faces, ionisation energies were on average 0.4 eV off in HSE06 and 0.8 in r²SCAN, and up to 1.1 and 1.7 too low (MgO), and seven faces' affinities 0.3 and 0.4 eV off on average, and up to 0.9 and 1.2; the surface energy is untested."}, "notes": ["The band edges are the crystal's own, and leave out the face's states in the gap, which either side may hold.", "The cut parts a slightly buckled plane of atoms, and a face that ends in the whole plane can have very different values.", "The slab's two sides differ, so its energy and stress are their means, and any pair of numbers is in the order of the terminations.", "The slab is bare and stoichiometric. A learned potential (PET-OMat) chose its cut and starting positions, from which r²SCAN relaxed it, with its middle held. A reconstruction may have been missed.", "The remaining notes are on the crystal's structure and ground state.", "In our tests on compounds of Rh, Ir, Pd, Pt or Au with oxygen or a halogen, the gap in r²SCAN was typically 30 to 50% narrower than HSE06's, which may itself be too wide."], "structure": {"cell": {"a": 5.618, "b": 9.563, "c": 9.664}, "sites": [["Sr", "4a", 0.0454, 0, 0], ["Sr", "4b", 0, 0.3502, 0.25], ["Pd", "8c", 0.0387, 0.3295, 0.8871], ["O", "4a", 0.6129, 0, 0], ["O", "4b", 0, 0.828, 0.25], ["O", "8c", 0.1458, 0.2455, 0.4593], ["O", "8c", 0.2271, 0.4072, 0.7217]], "relaxed_in": "r²SCAN", "starting_structure": "a calculated one from the Open Quantum Materials Database", "slab": {"atoms": 100, "thickness_A": 21.7, "surface_cell": {"a": 5.55, "b": 11.14, "gamma": 76.0}}}, "values": {"mean_surface_energy_J_per_m2": 1.1, "ionisation_energy_eV": [5.13, 5.35], "electron_affinity_eV": [3.94, 4.15], "ionisation_energy_hse06_eV": [6.1, 6.32], "electron_affinity_hse06_eV": [3.61, 3.83], "filled_surface_states_above_valence_top_eV": 0.33, "empty_surface_states_below_conduction_bottom_eV": 0.29, "mean_tensile_surface_stress_averaged_over_directions_N_per_m": 0.5, "outer_atoms_move_out_from_slab_middle_A": [{"O": -0.45}, {"O": {"least": -0.14, "greatest": -0.03}, "Sr": -0.11}]}, "ground_state": {"method": "r²SCAN", "program": "dft", "energy_above_hull_meV_per_atom": 9, "magnetic_order": "none"}, "notes_on_the_results": {"notes": ["The cut breaks 18.4 Sr–O (2.40 to 2.93 Å) and 5.0 Pd–O (1.98 to 2.03 Å) bonds per nm², besides 1.7 Sr–O (3.19 Å) contacts, for the two new faces together."]}, "run_times": {"this_property": ["The learned potential PET-OMat, first guess at the structure, which DFT may not use (20 atoms): 8 s on 4 vCPUs (Intel Xeon).", "The learned potential PET-OMat, screening and relaxations of candidate slabs, 3 runs (at most 128 atoms): from 4.1 min (1 face) to 15 min (12 faces) on 16 vCPUs, summing to 24 min.", "r²SCAN relaxation in a fixed cell, 6 runs (cell with vacuum): from 31 s (60 atoms, 6 k-points, 5 steps) to 3.1 min (100 atoms, 8 k-points, 12 steps) on 16 vCPUs, summing to 9.1 min.", "r²SCAN single point, 10 runs (cell with vacuum): from 14 s (60 atoms, 6 k-points) to 3.5 min (100 atoms, 18 k-points) on 16 vCPUs, summing to 11 min.", "r²SCAN single point, 4 runs (20 atoms): from 24 s (48 k-points) to 63 s (144 k-points) on 4 vCPUs (AMD EPYC), summing to 2.6 min.", "r²SCAN single point with band energies, 3 runs (100 atoms, cell with vacuum): from 2.4 min (15 k-points, bands at 18 k-points) to 4.1 min (18 k-points, bands at 22 k-points) on 16 vCPUs, summing to 10 min.", "r²SCAN single point with band energies, 2 runs (20 atoms, bands at 1 k-point): 11 s (32 k-points) and 17 s (75 k-points) on 4 vCPUs (AMD EPYC).", "HSE06 single point with band energies (20 atoms, 75 k-points, bands at 3 k-points): 45 s on 16 vCPUs (AMD EPYC).", "HSE06 single point, 3 runs (60 atoms, 6 k-points, cell with vacuum): 1.9 to 3.1 min each on 16 vCPUs (AMD EPYC), summing to 6.9 min.", "Together these used 17 vCPU-hours.", "These runs were for 3 cuts of its faces together."]}}